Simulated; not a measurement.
{"formula": "Cd0.1Zn0.9SnAs2", "space_group": "I-42d", "property": "random alloy", "of": {"alloy": "Cd1-xZnxSnAs2", "x": 0.9}, "method": {"name": "r²SCAN+rVV10 on a special quasirandom cell of 80 atoms, at 0 K and without the entropy of mixing; the gap is HSE06's without spin–orbit coupling, self-consistent on one k-point, plus what a dense mesh adds in the end members, and with degenerate band edges averaged", "program": "The DFT code, and icet 4.0 for the arrangement", "known_error": "In our tests on 14 alloys of tetrahedral semiconductors, the gap (with spin–orbit coupling, where that was calculated) was on average 0.2 eV narrower than the measured one (mostly at low temperature); and six alloys' interaction parameters lay on average 0.03 eV from those fitted to phase diagrams, usually above."}, "notes": ["In our tests two codes' mixing energies differed by up to 1.3 meV per atom, which here would be 0.06 eV in the interaction parameter.", "The cell holds only 2 Cd atoms, so it is a rough stand-in for a random alloy, above all for the bowing.", "The distances are means over each shared site's 4 nearest atoms."], "values": {"band_gap_eV": 0.7, "band_gap_with_spin_orbit_eV": 0.6, "gap_type": "direct", "valence_top_at": "Γ", "conduction_bottom_at": "Γ", "bowing_at_this_x_eV": 0.11, "end_members_gaps_in_this_structure_eV": {"CdSnAs2": 0.27, "ZnSnAs2": 0.76}, "mixing_energy_meV_per_atom": 2.5, "interaction_parameter_eV_per_shared_site": 0.111, "formation_energy_eV_per_atom": -0.239, "density_g_per_cm3": 5.57, "volume_Å3_per_atom": 25.26, "volume_above_vegards_law_percent": 0.0, "mean_nearest_neighbour_distances_Å": {"Cd–As": 2.61, "Zn–As": 2.46}}, "structure": {"cell": {"a": 5.865, "c": 11.75}, "sites": [[{"Cd": 0.1, "Zn": 0.9}, "4a", 0, 0, 0], ["Sn", "4b", 0, 0, 0.5], ["As", "8d", 0.2289, 0.25, 0.125]], "relaxed_in": "r²SCAN+rVV10", "starting_structure": "one between the relaxed CdSnAs2 and ZnSnAs2, both begun in the structure of CdSnAs2, which is a calculated one from the Materials Project"}, "ground_state": {"method": "r²SCAN+rVV10", "program": "dft", "energy_above_hull_meV_per_atom": 2}, "notes_on_the_results": {"notes": ["The gap with spin–orbit coupling is HSE06's, less the 0.10 eV that the coupling takes from r²SCAN+rVV10's gap in this cell.", "The structure is the supercell's average, in CdSnAs2's symmetry, and the atoms lie up to 0.15 Å from its sites. A learned potential took the relaxation's first steps, and DFT finished it.", "The formation energy is relative to hcp Zn, hcp Cd, grey Sn and grey As."]}, "run_times": {"this_property": ["r²SCAN+rVV10 single point, 4 runs (8 atoms): from 13 s (36 k-points, spin-polarised) to 29 s (432 k-points) on 4 vCPUs (Intel Xeon), summing to 80 s.", "r²SCAN+rVV10 relaxation (8 atoms, 75 k-points, 5 steps): 15 s on 4 vCPUs (Intel Xeon).", "r²SCAN+rVV10 relaxation (8 atoms, 200 k-points, 3 steps): 16 s on 16 vCPUs (Intel Xeon).", "r²SCAN+rVV10 single point with band energies, 2 runs (8 atoms, 200 k-points): 14 s (bands at 112 k-points) and 22 s (bands at 301 k-points) on 16 vCPUs (Intel Xeon).", "r²SCAN+rVV10 single point with band energies, 5 runs: from 5 s (8 atoms, 10 k-points, bands at 4 k-points) to 4.0 min (80 atoms, 1 k-point, bands at 5 k-points) on 4 vCPUs (Intel Xeon), summing to 4.6 min.", "r²SCAN+rVV10 single point with density of states (8 atoms, 75 k-points, 600-point k-mesh for the density of states): 29 s on 4 vCPUs (Intel Xeon).", "r²SCAN+rVV10+SOC single point with density of states (8 atoms, 75 k-points, 600-point k-mesh for the density of states): 40 s on 16 vCPUs (AMD EPYC).", "r²SCAN+rVV10+SOC single point with band energies, 2 runs: 23 s (8 atoms, 75 k-points, bands at 9 k-points) and 2.3 min (80 atoms, 1 k-point, bands at 1 k-point) on 16 vCPUs (Intel Xeon).", "r²SCAN+rVV10+SOC single point with band energies, 2 runs (8 atoms, 10 k-points, bands at 4 k-points): 12 to 22 s each on 4 vCPUs (Intel Xeon).", "The learned potential PET-MAD, first guess at the structure, which DFT may not use (8 atoms): 13 s on 4 vCPUs (AMD EPYC).", "r²SCAN+rVV10 single point, 9 runs (8 atoms): from 6 s (75 k-points, light settings) to 16 s (80 k-points) on 4 vCPUs (AMD EPYC), summing to 1.8 min.", "r²SCAN+rVV10 relaxation, 2 runs (8 atoms, 5 steps): 11 s (75 k-points) and 13 s (5×5×5 k-mesh) on 4 vCPUs (AMD EPYC).", "r²SCAN+rVV10 relaxation (80 atoms, 2×2×2 k-mesh, 4 steps): 89 s on 16 vCPUs (AMD EPYC).", "r²SCAN+rVV10 single point with band energies, 2 runs (8 atoms, 147 k-points): 8 s (bands at 3 k-points) and 20 s (bands at 70 k-points) on 4 vCPUs (AMD EPYC).", "The learned potential PET-MAD, relaxations of the shaken end members, with the choice of their supercell (80 atoms): 66 s on 4 vCPUs (AMD EPYC).", "HSE06 single point with band energies, 4 runs (8 atoms, bands at 4 k-points): from 79 s (75 k-points) to 2.1 min (10 k-points) on 4 vCPUs (Intel Xeon), summing to 7.3 min.", "icet and the learned potential PET-MAD, search for a special quasirandom structure, and its relaxation to start DFT from (80 atoms): 1.7 min on 4 vCPUs (AMD EPYC).", "HSE06 single point with unfolded bands (80 atoms, 1 k-point, bands at 1 k-point): 8.2 min on 32 vCPUs (AMD EPYC).", "HSE06 single point with unfolded bands (80 atoms, 1 k-point, bands at 1 k-point): 28 min on 60 vCPUs (Intel Xeon).", "Together these used 35 vCPU-hours.", "Of these, the runs added for a random alloy's supercell (methods run: r²SCAN+rVV10, a learned potential, HSE06, r²SCAN+rVV10+SOC) used 35 vCPU-hours.", "A calculation may also rest on runs that weren't added for it.", "Its runs, timed or not, include those on its pure end members."]}}